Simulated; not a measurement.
{"formula": "SrLaGa3O7", "space_group": "Cmm2", "property": "point defect", "of": {"defect": "Ga on La's site"}, "method": {"name": "r²SCAN supercell at one k-point, searched from several starting structures in PBEsol, corrected for its size, and set against HSE06's band edges", "program": "VASP 6.6.1, with our DFT code for the band edges and the permittivity, and pydefect 0.10.1 for the correction"}, "notes": ["Charges from +2 to −2 were calculated, in a supercell of 48 atoms whose images lie 9.7 Å apart. There, at one mean-value k-point, away from Γ, VASP relaxed 13 defect structures with PBEsol, and then, with r²SCAN, the best at each charge that the defect held. A relaxation stops, often at its first step in the second functional, once it is predicted to gain under 4 meV more in the first or 8 meV in the second, and that gain is counted. One that runs out of steps may have up to 50 meV left. The size correction (after Kumagai and Oba) uses a static permittivity of 9.1 to 14.4 by axis.", "An electron that might trap itself beside it wasn't sought. Only the nearest neighbours are listed, so longer bonds may be left out.", "The remaining notes are on the crystal's structure and ground state.", "The gap in r²SCAN is typically 20 to 30% too narrow, by our tests."], "caution": "Some of these results are doubtful; see the notes after them.", "values": {"stable_charges": null, "transition_levels": null, "formation_energy_with_fermi_level_at_valence_band_top_eV": null, "formation_energy_with_fermi_level_in_mid_gap_eV": null}, "structure": {"cell": {"a": 11.395, "b": 11.372, "c": 5.336}, "sites": [["Sr", "4e", 0, 0.1616, 0], ["La", "4d", 0.3364, 0, 0.0173], ["Ga", "4c", 0.25, 0.25, 0.51], ["Ga", "4d", 0.144, 0, 0.4751], ["Ga", "4e", 0, 0.3565, 0.5426], ["O", "2a", 0, 0, 0.3273], ["O", "2b", 0, 0.5, 0.7067], ["O", "4d", 0.1485, 0, 0.8119], ["O", "4e", 0, 0.3683, 0.205], ["O", "8f", 0.1264, 0.2918, 0.7114], ["O", "8f", 0.2158, 0.1241, 0.305]], "relaxed_in": "r²SCAN", "starting_structure": "a calculated one from the Alexandria database"}, "ground_state": {"method": "r²SCAN", "program": "our DFT code", "energy_above_hull_meV_per_atom": 0, "magnetic_order": "none"}, "notes_on_the_results": {"notes": ["The band edges are HSE06's, by our DFT code, 5.0 eV apart. Aligned by the mean electrostatic potential, HSE06's valence-band top lies 0.75 eV below r²SCAN's, and its conduction-band bottom 0.33 eV above r²SCAN's, whose gap is 3.97 eV with the supercell's settings. Unless it is said below, a deep level stays put while those edges move, so its depth changes by that edge's shift.", "The defect's levels aren't settled, since at a charge of +2 and 0 the whole cell rearranged. Started from the same rearrangement, the perfect supercell gains nothing that matters in PBEsol, so the rearrangement is the defect's own, and reaches too far for this cell.", "The study goes on without counting those runs of the defect, so none of the numbers below is settled. That leaves no calculated state at a charge of +2 and 0, though one there may be stable. It may lie far lower, so any formation energy below may be far too high, and any charge beyond those that were calculated is a guess. As the Fermi level rises through the gap, the defect's charge goes from 0 to −1, then −2. (0/−1) isn't settled: at a charge of 0, a state that holds its hole may be missing. (−1/−2) lies 3.71 eV above the valence-band top and 1.33 eV below the conduction-band bottom. It isn't known whether the defect can turn positive.", "At a charge of −1, with one unpaired electron and 55% of the atoms' spin on one Ga, it has 3 O at 1.88 to 2.03 Å, where La had 8 O at 2.41 to 2.91 Å (of which 5 O are now 3.11 to 3.70 Å away), and lies 0.8 Å off the site. At a charge of −2, it has 3 O at 2.09 to 2.42 Å, where La had 8 O at 2.41 to 2.91 Å (of which 5 O are now 2.87 to 3.66 Å away), and lies 0.6 Å off the site.", "Formation energy, not settled: 3.71 eV with the Fermi level in mid-gap (6.11 eV or less at the valence-band top and −0.14 eV at the conduction-band bottom), under the conditions of growth that favour the defect most, with chemical potentials, counted from the elements at 0 K, of −0.16 eV for Ga and −4.70 eV for La, in equilibrium with solid SrGa₂O₄ from the Materials Project and solid SrGa₁₂O₁₉ from the Materials Project. Under the conditions that favour it least, it costs 0.88 eV more. Where the energy is below zero, the defect would form until it had moved the Fermi level.", "At a charge of −2 the defect can capture a hole from the valence-band top, which frees 3.71 eV. Its luminescence isn't settled, since its levels aren't, so these numbers are only for information. The atoms then move, by 3.2 amu^½ Å in mass-weighted distance, and give 1.34 eV to phonons, so the emission peaks at 2.37 eV. Of that relaxation, 0.44 eV is the correction for the cell's size, mostly for the ions' polarisation beyond it. The motion and its forces are only those within the cell. By the forces that set off that motion, the phonons' mean energy is 42 meV, and so the Huang–Rhys factor is 32. That makes the band 0.56 eV wide at half its height in the cold, and 0.68 eV at 300 K. The two states' parabolas cross 1.0 eV up, which is the classical barrier to capture without light. Any error in HSE06's gap passes into these energies.", "At a charge of +2 and 0 at least one starting structure didn't settle, or rearranged the whole cell, and is left out.", "These further numbers aren't settled. States at a charge of +2 and 0 aren't counted, since the whole cell rearranged. If they are counted, then by r²SCAN's own states, at +2, 0, −1 and −2, (+2/0) lies 0.48 eV above the valence-band top, (0/−2) lies 0.92 eV below the conduction-band bottom and the metastable (0/−1) lies 0.50 eV below the conduction-band bottom. The formation energy in mid-gap is then 1.69 eV, under the conditions of growth that favour the defect most."], "on_the_method": {"known_error": "This sort of defect wasn't checked systematically, but donors' levels deeper than 0.1 eV were 0.4 eV from measured ones on average, and anion vacancies' 0.6 eV; formation energies were 0.5 eV off for Schottky and Frenkel pairs, nearly all in halides, and a like calculation of neutral oxygen vacancies was 0.8 eV off."}}, "run_times": {"this_property": ["Our DFT code, r²SCAN single point (24 atoms, 24 k-points): 16 s on 4 vCPUs (AMD EPYC).", "Our DFT code, HSE06 single point with band energies (24 atoms, 16 k-points, bands at 1 k-point): 93 s on 16 vCPUs (AMD EPYC).", "Our DFT code, r²SCAN single point with band energies (24 atoms, 54 k-points, bands at 4 k-points): 26 s on 4 vCPUs (AMD EPYC).", "Our DFT code, r²SCAN DFPT Γ-point phonons, permittivity and Born charges with their ground state (24 atoms, 24 k-points, further k-points of its own for the field's response): 74 s on 16 vCPUs (AMD EPYC).", "pydefect, finite-size charge corrections, 15 runs: 2 to 3 s each on 4 vCPUs (Intel Xeon), summing to 32 s.", "Its runs, timed or not, include those on the perfect crystal, and any on an element, but not those behind its hull of competing phases."]}}